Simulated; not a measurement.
{"formula": "Y3ThP4", "space_group": "Cmmm", "property": "relaxed structure and formation energy", "method": {"name": "r²SCAN", "program": "our DFT code", "known_error": "On compounds other than oxides and halides in our tests, it missed measured formation enthalpies by 0.06 eV per atom and volumes by 1.6% on average. Its competing phases and elements may have used any of our builds. Put on one zero, their energies agreed within 0.13 meV per atom in nine of ten, but about one magnetic run in fifty ended in another state."}, "notes": ["A learned potential took the relaxation's first steps, and DFT finished it. No distortion of lower symmetry was looked for, except any that an order of spins or orbitals brings, so the crystal may be unstable against one.", "The values with spin–orbit coupling rest on a further run, with no atom moved. All the others leave it out. In our tests on ThN and ThTe, the coupling raised the formation energy by 0.01 eV per atom in our DFT code, but by 0.06 and 0.03 in VASP.", "The hull is built from a list of measured and predicted phases of these elements, in the same method. Most of those were relaxed by a learned potential and then loosely by DFT, which in a few left the potential's cell as it was.", "In our tests the cohesive energies of 22 transition metals missed by 0.4 eV per atom on average, and a compound carries its elements' errors in proportion.", "In our tests the cohesive energies of Th to Cm missed by up to 1 eV per atom.", "The states at the Fermi level are averaged over about 0.1 eV.", "A label such as Y1 counts that element's sites, in the structure's order.", "The formation energy is relative to hcp Y (ferromagnetic in r²SCAN, unlike the real metal; the moments lower that metal by about 40 meV per Y atom), fcc Th and black P (measured enthalpies usually start from red P or else from white P, which lies higher).", "Our list of phases has no other structure of this formula, so none was compared.", "Thorium has no stable isotope, so this crystal is radioactive."], "values": {"formation_energy_eV_per_atom": -1.854, "energy_above_hull_meV_per_atom": 2, "cohesive_energy_eV_per_atom": 5.83, "band_gap_eV": 0.0, "states_at_fermi_level_per_eV_per_atom": 0.21, "unenhanced_sommerfeld_coefficient_mJ_per_K2_per_mol_of_atoms": 0.5, "density_g_per_cm3": 5.49, "volume_Å3_per_atom": 23.54, "magnetic_order": "none", "formation_energy_with_spin_orbit_eV_per_atom": -1.854, "band_gap_with_spin_orbit_eV": 0.0, "states_at_fermi_level_with_spin_orbit_per_eV_per_atom": 0.21, "dimensions_of_bonding": 3, "is_polar": false, "nearest_neighbours_Å": {"Y–P": 2.84, "Th–P": 2.88}, "neighbours": {"Y1": "6 P at 2.84 Å [YP₆ octahedron]", "Y2": "6 P (2 at 2.86 and 4 at 2.87 Å) [YP₆ octahedron]", "Th": "6 P (2 at 2.88 and 4 at 2.89 Å) [ThP₆ octahedron]", "P1": "4 Y (2 at 2.84 and 2 at 2.86 Å) and 2 Th at 2.89 Å", "P2": "5 Y (1 at 2.84 and 4 at 2.87 Å) and 1 Th at 2.88 Å"}, "lowest_mixture_of_other_formulas": [{"formula": "Y5ThP6", "space_group": "C2/m", "share_of_atoms": 0.9, "formation_energy_eV_per_atom": -1.868, "structure_is_from": "Alexandria"}, {"formula": "ThP", "space_group": "Fm-3m", "share_of_atoms": 0.1, "formation_energy_eV_per_atom": -1.741, "structure_is_from": "the Materials Project"}], "energy_above_that_mixture_meV_per_atom": 2}, "structure": {"cell": {"a": 8.099, "b": 11.454, "c": 4.061}, "sites": [["Y", "2a", 0, 0, 0], ["Y", "4f", 0.25, 0.25, 0.5], ["Th", "2b", 0.5, 0, 0], ["P", "4h", 0.2457, 0, 0.5], ["P", "4i", 0, 0.2483, 0]], "relaxed_in": "r²SCAN", "before_relaxation": {"source": "a calculated one from the Alexandria database", "space_group": "Cmmm", "cell": {"a": 8.09, "b": 11.442, "c": 4.056}, "sites": [["Y", "2a", 0, 0, 0], ["Y", "4f", 0.25, 0.25, 0.5], ["Th", "2b", 0.5, 0, 0], ["P", "4h", 0.2457, 0, 0.5], ["P", "4i", 0, 0.2485, 0]]}}, "notes_on_the_results": {"notes": ["Through its 6 P, Y1 shares edges with 10 Y and 2 Th, and corners with 6 Th. Through its 6 P, Y2 shares edges with 8 Y and 4 Th, and corners with 6 Y (Y–P–Y 179°). Through its 6 P, Th shares edges with 10 Y and 2 Th, and corners with 6 Y.", "The relaxed crystal is itself among the listed phases, one from Alexandria.", "No lower state came from starting with parallel spins."]}, "run_times": {"relaxation_and_ground_state": ["The learned potential PET-MAD, first guess at the structure, which DFT may not use (8 atoms): 11 s on 4 vCPUs (AMD EPYC).", "Our DFT code, r²SCAN single point, 3 runs (8 atoms): from 8 s (180 k-points, light settings) to 17 s (180 k-points, spin-polarised, light settings) on 4 vCPUs, summing to 34 s.", "Our DFT code, r²SCAN single point (8 atoms, 180 k-points, spin-polarised, light settings): 3 s on 16 vCPUs (AMD EPYC).", "Our DFT code, r²SCAN single point (8 atoms, 432 k-points): 3 s on one H100 GPU.", "Our DFT code, r²SCAN relaxation (8 atoms, 224 k-points, 4 steps): 17 s on 4 vCPUs (Intel Xeon 6975P-C).", "Our DFT code, r²SCAN single point with band energies (8 atoms, 240 k-points, bands at 185 k-points): 29 s on 4 vCPUs (Intel Xeon 6975P-C).", "Our DFT code, r²SCAN single point with density of states (8 atoms, 96 k-points, 768-point k-mesh for the density of states): 36 s on 4 vCPUs (Intel Xeon Platinum 8259CL).", "Our DFT code, r²SCAN+SOC single point with density of states (8 atoms, 96 k-points, 768-point k-mesh for the density of states): 97 s on 4 vCPUs (Intel Xeon Platinum 8124M).", "Together these used 16 vCPU-minutes and 3 s of an H100."]}}